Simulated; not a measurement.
{"film": "organosilicate glass (SiCOH) with one methyl group to each Si", "gas": "NO", "method": "Plane-wave PAW DFT in VASP 6.6.1, at Γ, in fixed periodic cells with one neutral molecule or atom of the gas. The learned potential PET-MAD-S 1.6, with D3, proposed the sites and paths, and chose the optimiser's steps. It knows no spin, so it was shown N₂ in place of NO. The search can therefore miss places where NO takes an electron from the film or reacts with it. Any structure here was then relaxed on r²SCAN+rVV10's own forces, with a cutoff of 400 eV and VASP's standard PAW datasets for most non-metals. Those settings also gave the vibrations, and leave multiple bonds such as N₂'s about 1% too long. Energies are single points at those structures, with more accurate datasets and a cutoff of 600 eV, in r²SCAN+rVV10, rev-vdW-DF2, PBE0-D3(BJ) and r²SCAN. The last lacks long-range dispersion, and any of them may prefer another site or path than the first's. NO is held in its doublet, and DFT tried it both ways round at each proposed place. Energies have no zero-point or thermal term, unless they say so.", "cells": "The film is modelled by 5 periodic cells, with no surface, which were chosen from 12 for a low energy and a wide gap. Each was built from chosen groups, with no dangling bond, by Wooten, Winer and Weaire's bond switching on our own rough springs, at a chosen 1.3 g/cm³, so its chemistry is assumed, and a deposited film has more defects. The learned potential PET-MAD-S 1.6 then relaxed each, with or without a brief anneal, and kept whichever of 70 or more local disturbances lowered it, and r²SCAN+rVV10 relaxed it to zero stress. This case tried 5 of them, with their atoms relaxed again in VASP.", "check_against_measurements": "This case has no verdict of its own. r²SCAN+rVV10's medians, with zero-point energy, were compared with measurements by marks that were set beforehand. For He, Ne, H₂, O₂, Ar and N₂ in plain, melt-quenched amorphous SiO₂ they're 0.07 eV from silica glass's heats of solution on average, and five bind too strongly. That passes the mark of 0.1 eV, but is 64% of their mean size, so it shows little more than that they're small. SiO₂ of ordinary density that was built by bond switching does the same.", "known_errors": "These are in r²SCAN+rVV10, with percentages of the values' mean size. A case's cells scatter by 0.12 eV (33%) on average, as a standard deviation, so a median of five is itself rough. In cells of 22 films, nearly all of light elements, eight k-points, relaxing at the final settings, or single points in a second code (our DFT code) each moved the value by at most 0.006 eV (under 2%) on average, as did eight copies of the cell with one molecule, in the learned potential. A harder search from another seed found a site more than 0.05 eV lower in 1 of 30 cells, by 0.38 eV (57% of that one).", "film_alone": {"atoms_in_a_cell": {"Si": 22, "C": 22, "O": 33, "H": 66}, "density_g_per_cm3": 1.49, "median_gap_at_Γ_eV": {"r²SCAN+rVV10": 5.89, "rev-vdW-DF2": 5.12, "PBE0-D3(BJ)": 7.6, "r²SCAN": 6.04}}, "definitions": "A cell's energy of solution is that of moving one molecule or atom from the vacuum to the lowest site found in that cell, and is negative where it binds. The gas has to stay whole, with no new covalent bond, though it may bind to a metal's ion, and H₂O, NH₃, HF and H₂ to any cation. The potential relaxed it from dozens of starts in each cell, and r²SCAN+rVV10 from the lowest few of those. A real film also has rare sites that cells so small lack, which could hold the first of a gas more tightly. The gas's vibrations are harmonic, with the film held. One whose force constant is negative or under 0.05 eV/Å² is listed as soft, and is raised to that wherever it's used. The film's strain energy is that of its atoms as they stand, with the gas taken away, minus the relaxed film's. Two of the film's atoms count as bonded up to 0.33 Å beyond their covalent radii's sum, but not a metal to a metal, Si or Ge, nor two cations that only share an edge. A bond is listed as broken or made only if their distance also changes by more than 0.5 Å.", "cells_with_a_value": 5, "free_gas_in_r²SCAN+rVV10": {"bonds_Å": [1.165], "wavenumbers_per_cm": [1990]}, "median_energy_of_solution_eV": {"r²SCAN+rVV10": -0.28, "rev-vdW-DF2": -0.23, "PBE0-D3(BJ)": -0.21, "r²SCAN": -0.08}, "methods_with_dispersion_agree": {"on_the_sign": true, "spread_eV": 0.07, "as_a_percent_of_r²SCAN+rVV10's": 25}, "r²SCAN+rVV10's_median_with_the_gas's_zero-point_energy_eV": -0.26, "by_cell": {"cell 1": {"energy_above_the_free_gas_eV": {"r²SCAN+rVV10": -0.29, "rev-vdW-DF2": -0.25, "PBE0-D3(BJ)": -0.2, "r²SCAN": -0.08}, "r²SCAN+rVV10": {"zero-point_energy_above_the_free_gas's_eV": 0.03, "gas's_wavenumbers_per_cm": [50, 70, 80, 90, 150, 1970], "gas's_bonds_Å": [1.167], "nearest_contacts_Å": "O···H 2.57, O···H 2.61, N···H 2.63, N···O 2.77, N···H 2.85, O···H 2.95", "gas's_Bader_charge": -0.03, "gas's_share_of_its_free_spin": 0.99, "from_its_centre_to_the_untouched_film's_nearest_atom_Å": 2.72, "film's_largest_move_Å": "H 0.35", "film's_strain_energy_eV": 0.02, "film's_bonds_changed": "none", "gas's_atoms_from_its_centre_Å": "N -0.08 -0.24 -0.57; O 0.07 0.21 0.50", "film's_atoms_within_4_Å_of_that_centre": "H -0.18 -1.75 2.21; H -2.81 0.59 -0.63; H -1.41 1.78 1.90; O 2.40 -1.22 -1.34; H -1.81 -2.04 -1.38; O 2.56 1.38 -1.26; H -1.21 1.61 -2.59; O 2.82 1.19 1.35; H 0.45 2.22 -2.59; H -1.27 -3.21 -0.18; H 0.49 0.79 3.36; O 1.46 -3.19 0.10; Si 2.82 2.23 0.10; O 1.57 3.26 0.26; C -2.12 -2.92 -0.80; Si 3.12 0.06 -2.02; C 0.23 -2.69 2.60; Si 2.13 -2.82 -1.34; H 0.09 -2.66 -2.69; C -0.58 2.47 -2.86; O -3.30 -1.54 1.41; Si 1.76 -3.16 1.69"}}, "cell 2": {"energy_above_the_free_gas_eV": {"r²SCAN+rVV10": -0.24, "rev-vdW-DF2": -0.22, "PBE0-D3(BJ)": -0.17, "r²SCAN": -0.04}, "r²SCAN+rVV10": {"zero-point_energy_above_the_free_gas's_eV": 0.02, "gas's_wavenumbers_per_cm": [50, 70, 80, 80, 120, 1980], "gas's_bonds_Å": [1.165], "nearest_contacts_Å": "N···H 2.45, N···H 2.60, O···H 2.72, O···H 2.84, N···H 2.86, N···H 2.89", "gas's_Bader_charge": -0.02, "gas's_share_of_its_free_spin": 0.97, "from_its_centre_to_the_untouched_film's_nearest_atom_Å": 2.16, "film's_largest_move_Å": "H 0.62", "film's_strain_energy_eV": 0.04, "film's_bonds_changed": "none", "gas's_atoms_from_its_centre_Å": "N 0.58 -0.01 -0.23; O -0.51 0.01 0.20", "film's_atoms_within_4_Å_of_that_centre": "H -0.29 -1.50 -2.17; H 1.99 -1.28 1.32; H 0.63 2.81 0.24; H -0.86 2.68 -0.69; H -2.94 -1.16 -0.13; O 0.20 0.63 3.18; C 0.03 3.29 -0.54; H 1.56 -2.74 -1.15; C 2.31 -1.03 2.34; H 3.20 -1.01 -0.93; H 3.02 1.81 0.03; C -1.06 -1.72 -2.92; H -2.93 0.73 1.89; H 0.62 3.28 -1.47; Si 0.87 -0.83 3.46; H 2.89 -0.11 2.29; H -2.35 -0.69 2.77; O -0.27 -1.95 3.17; H -1.33 -0.78 -3.40; C -3.50 -1.42 -1.04; C -2.64 0.36 2.88; Si -1.22 1.35 3.53"}}, "cell 3": {"energy_above_the_free_gas_eV": {"r²SCAN+rVV10": -0.3, "rev-vdW-DF2": -0.26, "PBE0-D3(BJ)": -0.23, "r²SCAN": -0.1}, "r²SCAN+rVV10": {"zero-point_energy_above_the_free_gas's_eV": 0.03, "gas's_wavenumbers_per_cm": [50, 60, 90, 110, 130, 1970], "gas's_bonds_Å": [1.167], "nearest_contacts_Å": "O···H 2.67, N···H 2.70, N···H 2.72, N···H 2.85, N···O 2.94, O···H 2.98", "gas's_Bader_charge": -0.02, "gas's_share_of_its_free_spin": 0.99, "from_its_centre_to_the_untouched_film's_nearest_atom_Å": 2.36, "film's_largest_move_Å": "H 0.33", "film's_strain_energy_eV": 0.02, "film's_bonds_changed": "none", "gas's_atoms_from_its_centre_Å": "N -0.12 0.61 -0.05; O 0.11 -0.53 0.04", "film's_atoms_within_4_Å_of_that_centre": "H 0.22 0.48 2.63; H 1.12 -0.69 -2.43; H -0.89 1.14 -2.74; O -2.78 0.79 1.20; H 3.16 -0.37 0.37; H 1.85 -0.22 2.61; H 1.34 1.05 -2.73; C 1.24 0.60 3.00; H -0.29 3.11 -1.11; O -3.13 -0.34 -1.18; O 2.23 2.37 0.95; H -1.00 -2.98 1.32; H -0.29 -2.48 -2.34; C 1.72 0.05 -2.97; H 1.59 -3.02 -0.76; H 1.73 -2.67 2.02; H 2.75 0.00 -2.59; Si -3.78 -0.14 0.30; C -1.89 1.46 -3.03; Si 1.92 2.25 2.54; H -1.74 -3.16 -1.59"}}, "cell 4": {"energy_above_the_free_gas_eV": {"r²SCAN+rVV10": -0.27, "rev-vdW-DF2": -0.23, "PBE0-D3(BJ)": -0.21, "r²SCAN": -0.09}, "r²SCAN+rVV10": {"zero-point_energy_above_the_free_gas's_eV": 0.02, "gas's_wavenumbers_per_cm": [40, 60, 70, 90, 130, 1980], "gas's_bonds_Å": [1.166], "nearest_contacts_Å": "N···H 2.49, O···H 2.75, O···H 2.87, N···O 2.89, O···H 2.97, N···H 3.00", "gas's_Bader_charge": -0.02, "gas's_share_of_its_free_spin": 0.99, "from_its_centre_to_the_untouched_film's_nearest_atom_Å": 2.64, "film's_largest_move_Å": "H 0.98", "film's_strain_energy_eV": 0.01, "film's_bonds_changed": "none", "gas's_atoms_from_its_centre_Å": "N -0.10 -0.26 -0.56; O 0.08 0.23 0.49", "film's_atoms_within_4_Å_of_that_centre": "H 0.89 -2.55 -0.47; H 2.10 2.04 -0.47; H -2.71 -1.25 0.54; O -2.43 1.23 -1.39; H 2.25 -2.01 0.53; H -0.97 1.80 2.49; H -1.48 2.69 1.04; H -2.92 0.20 1.53; C 1.65 -2.88 0.25; H 0.95 3.21 0.20; O -0.30 2.31 -2.42; H 0.00 -1.62 3.06; H -1.95 -2.47 -1.50; C -3.39 -0.42 0.77; H 1.36 -1.81 -2.74; C 1.71 3.06 -0.58; H 1.12 -3.23 1.14; C -1.69 2.53 2.11; Si -1.85 1.99 -2.69; Si -3.77 0.51 -0.78; H -0.17 -1.62 -3.61"}}, "cell 5": {"energy_above_the_free_gas_eV": {"r²SCAN+rVV10": -0.28, "rev-vdW-DF2": -0.2, "PBE0-D3(BJ)": -0.22, "r²SCAN": -0.08}, "r²SCAN+rVV10": {"zero-point_energy_above_the_free_gas's_eV": 0.03, "gas's_wavenumbers_per_cm": [60, 60, 90, 100, 140, 1980], "gas's_bonds_Å": [1.166], "nearest_contacts_Å": "O···H 2.72, N···H 2.74, O···H 2.76, N···H 2.80, O···H 2.81, N···O 2.91", "gas's_Bader_charge": -0.02, "gas's_share_of_its_free_spin": 0.99, "from_its_centre_to_the_untouched_film's_nearest_atom_Å": 1.07, "film's_largest_move_Å": "H 3.33", "film's_strain_energy_eV": 0.04, "film's_bonds_changed": "none", "gas's_atoms_from_its_centre_Å": "N 0.44 -0.43 0.02; O -0.39 0.38 -0.02", "film's_atoms_within_4_Å_of_that_centre": "H -2.26 -0.84 1.60; H 2.49 1.30 -0.78; H 1.16 2.33 -1.31; H -0.69 1.84 2.26; O -0.88 -2.98 -0.43; H 3.02 -0.86 0.82; O -0.43 0.31 -3.28; O -2.69 0.00 -1.97; H -1.23 -2.06 2.33; H -0.65 3.35 -0.19; C 2.25 2.24 -1.28; C -2.20 -1.91 1.84; O 1.13 -0.46 3.23; H 2.21 -2.62 -0.81; Si -2.34 -2.94 0.31; C -0.18 2.05 3.21; Si -1.97 0.81 -3.17; H 1.41 -2.84 -2.38"}}}, "run_times": ["r²SCAN+rVV10 relaxation and vibrations of the free gas, in VASP (2 atoms): 623 s on 16 vCPUs (Intel Xeon).", "single points in r²SCAN+rVV10, then rev-vdW-DF2, then r²SCAN, then PBE0-D3(BJ), in VASP, 16 runs (2 to 145 atoms): 379 to 3,233 s each on 16 vCPUs (AMD EPYC, Intel Xeon).", "r²SCAN+rVV10 relaxation of the film alone, in VASP, 12 runs (143 atoms): 229 to 714 s each on 16 vCPUs (AMD EPYC, Intel Xeon).", "the search for sites and paths with the learned potential PET-MAD-S 1.6, 5 runs (145 atoms): 4,996 to 11,020 s each on 16 vCPUs (AMD EPYC).", "r²SCAN+rVV10 relaxation of the gas at a site, in VASP, 40 runs (145 atoms): 448 to 4,324 s each on 16 vCPUs (AMD EPYC, Intel Xeon).", "r²SCAN+rVV10 search for the saddle at a top, in VASP, 92 runs (145 atoms): 784 to 9,835 s each on 16 vCPUs (AMD EPYC, Intel Xeon).", "r²SCAN+rVV10 relaxations from both sides of the highest top, in VASP, 5 runs (145 atoms): 2,413 to 5,764 s each on 16 vCPUs (AMD EPYC, Intel Xeon).", "single points in r²SCAN+rVV10, in VASP, 10 runs (143 atoms): 241 to 486 s each on 16 vCPUs (AMD EPYC, Intel Xeon).", "r²SCAN+rVV10 vibrations of the gas in the held film, in VASP, 10 runs (145 atoms): 1,547 to 4,163 s each on 16 vCPUs (AMD EPYC, Intel Xeon)."]}